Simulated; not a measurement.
{"property": "capture of carriers at a defect's level", "host": "3C-SiC", "formula": "SiC", "space_group": "F-43m", "defect": "Ag on a site of Si", "symbol": "Ag_Si", "level": "(+1/0)", "series": ["Capture at the levels of Ag_Si in 3C-SiC", "Capture at the (+1/0) level of Ag_Si in 3C-SiC, alone and with a neighbouring defect", "Capture at the (+1/0) level of defects on a site of Si in 3C-SiC", "Capture at the (+1/0) level of Ag on a group-IV site, in several hosts"], "method": "Every value is calculated by DFT, and not measured, in our plane-wave PAW DFT code. Each is under its method's name: the screened hybrid HSE06; DD-r²SCAN, which is r²SCAN with a share of 1/ε∞ = 0.153 of unscreened exact exchange; the middle-range hybrid HISS; or plain r²SCAN, whose gap is too narrow. The cell has 216 sites, on r²SCAN's lattice, with a shifted 2×2×2 k-mesh and smooth cutoffs centred on 390 eV (HSE06 and HISS) and 420 eV (DD-r²SCAN and r²SCAN). Each charge's start came from a search of many sites, shapes and spins in r²SCAN and HSE06. HSE06 relaxed those starts. To find two states that a downhill path joins, one charge's structure is then given the other charge and relaxed. Each method relaxed both states at those spins, and followed each along the line through the minima, with closed shells kept unpolarised. Lower electronic states were searched for at both minima's structures, and not at the other points. The points take a looser SCF tolerance than the default, which moved a test's energy by under 0.2 meV. Where the carrier leaves its orbital on the defect, the difference of the two curves is extended as a straight line. Levels have Kumagai and Oba's correction (Phys. Rev. B 89, 195205), and count from that method's own band edges. The ions beyond the cell are added, as a second vibration that a point charge displaces, to the relaxation energies, Huang–Rhys factors, light, barriers and cross-sections. Cross-sections follow Alkauskas, Yan and Van de Walle (Phys. Rev. B 90, 075202), on each method's anharmonic curves. All take HSE06's electron–phonon coupling with the bands within 26 meV of the edge, uncorrected for the cell's charge, and a point charge's Sommerfeld factor at HSE06's harmonic mean mass. That analysis is by our own code. There is no spin–orbit coupling, dispersion term, vibrational entropy or narrowing of the gap by vibrations.", "lab_check": {"result": "This kind missed most of the marks that were set before it was compared with measurements. Only its levels passed. The figures are HSE06's, mostly for Si, Ge and GaN, and no gate oxide or silicon nitride was checked.", "levels": "Passed in HSE06 and DD-r²SCAN, and missed in the other two. 55 of 57 were found, and missed by 0.13 eV on average (10% of the gap), and by up to 0.67. DD-r²SCAN's missed by 0.13, HISS's by 0.18 and r²SCAN's by 0.28. Differences within a host missed by 0.14 eV, which is 90% of their mean size, though those over 0.2 eV had the right sign in 93% of pairs. The only three in oxides (Ga₂O₃ and ZnO) were all about 0.4 eV too shallow (34 to 71% of their depth). HSE06's gaps of GaN and AlN are 8% too narrow, and the other hybrids' 5 to 16% too wide. Oxides' gaps may be further off.", "relaxation_energies": "Missed. 20 were too large by 0.17 eV on average (53% of the measured mean), as an offset and not a factor, and the other hybrids' were larger still. In GaN about 0.07 eV of that comes from how the measured ones are defined. Changes within a host were good to 28%, and those over 0.1 eV had the right sign in 96% of pairs. Ten phonon energies were 37% too low, largely as they leave out the ions beyond the cell.", "light": "Missed. All 16 energies were too low, by 0.45 eV on average (17%; DD-r²SCAN's missed by 12% and HISS's by 11%) and by up to 1.3 in ZnO, though changes over 0.2 eV within a host all had the right sign. Ten widths in GaN were within 11% on average, but their order was unreliable.", "cross_sections": "Missed badly. 30 of 44 got a value. The 16 that release under three times their relaxation energy were off by a median factor of 10, and by up to 10⁵. The other 14 were off by a median factor of about 6,000, and by up to 10¹⁰ or more, nearly all too low, as were all 7 at attractive centres.", "barriers": "Missed. The cross-sections' own had a value for only 11, which missed by 0.02 eV on average, or as much as their size. Of the 16 classical barriers on the curves, 8 were under 0.1 eV, and the rest were 0.12 to 2.3 eV. So a high barrier or a small cross-section here doesn't show that the real capture is slow."}, "known_error": "A random sample, of 69 levels of 25 defects, was repeated in HSE06 in a cell about twice as large, at one k-point. In gaps over 2 eV the levels moved by 0.3% of the gap on average, the relaxation energies by 1.5% of their mean and the barriers by 5% of theirs. In narrower gaps those were 1.3%, 7% and 27%, the last mostly in a few cases. Cross-sections typically moved under twofold, but at worst by over 10⁵ (in Ge). By the later, fuller set of those repeats, about one in nine distances between the minima, and one in seven Huang–Rhys factors, moved by 10% or more. Searching 26 crossings in all coordinates changed their barriers by about 20% of their mean, and lowered 5 by over 0.1 eV. In a small cell, VASP's HSE06 repeated 172 sums of the two relaxation energies to 0.3% of their mean in the wider gaps, and to 0.5% in the narrower. In one more it ended in another electronic state, and was 55% higher. A barrier that rests on an extended curve is rough. Searching 47 defects again, with three times the random moves, found a state that was over 0.1 eV lower at 5 of their 154 stable charges (3%), all in oxides.", "definitions": "Q is the mass-weighted distance along the straight line from the higher charge's minimum (x = 0) to the lower's (x = 1). A charge's relaxation energy is its energy at the other's structure above its own minimum. Its phonon energy is from the cell's curvature along Q about that minimum, and its Huang–Rhys factor counts the phonons in its relaxation. A barrier on the curves is the least classical energy at which the two states meet, with the carrier at its band's edge. Tunnelling or a crossing off the line can make a real activation energy far lower, and a repulsive centre's field adds to it. Marcus's is (released − λ)²/4λ, for the mean relaxation energy λ, where the two are within twofold. A capture is inverted if it releases more than the final charge's relaxation energy. Light's energies are vertical ones, between the level and that band's edge. They're given where they lie in the gap and both charges keep the carrier on the defect, and don't show that it glows. A width is at half height, for a Gaussian. It takes one vibration along the line for all those in the cell, and so is narrower than they would give wherever soft and stiff ones both take part. A cross-section is for direct capture by many phonons alone, into one final structure, and is the coefficient over √(3kT/m), with the density-of-states mass. It leaves out capture through excited or hydrogen-like states, other vibrations, Auger capture and light, so a real one can be far larger. The carrier is taken to be in its band, though many oxides trap holes by themselves. A host's atom between the sites, with an empty site beside it, has sometimes just swung aside by about 1 Å, with its bonds whole. A small v is a vacancy.", "notes_with_values_in_HSE06_unless_they_name_another_method": ["Some of these results are doubtful; see the notes after them."], "band_gap_eV": {"HSE06": 2.23, "DD-r²SCAN": 2.6, "HISS": 2.75, "r²SCAN": 1.72}, "level_above_valence_band_eV": {"HSE06": 0.39, "DD-r²SCAN": 0.5, "HISS": 0.51, "r²SCAN": 0.19}, "distance_between_the_minima_u½Å": {"HSE06": 0.57, "DD-r²SCAN": 0.56, "HISS": 0.65, "r²SCAN": 0.46}, "longest_move_of_an_atom_Å": {"HSE06": 0.03, "DD-r²SCAN": 0.04, "HISS": 0.04, "r²SCAN": 0.03}, "part_of_each_relaxation_energy_from_ions_beyond_the_cell_eV": 0.08, "states": [{"charge": 1, "net_spin_μB": 2, "structure_in_HSE06": "One Ag lies on a 4-fold site of Si, with 4 C at 2.13 Å.", "relaxation_energy_eV": {"HSE06": 0.19, "DD-r²SCAN": 0.2, "HISS": 0.22, "r²SCAN": 0.15}, "phonon_energy_meV": {"HSE06": 54, "DD-r²SCAN": 55, "HISS": 53, "r²SCAN": 56}, "Huang_Rhys_factor": {"HSE06": 2.8, "DD-r²SCAN": 2.8, "HISS": 3.3, "r²SCAN": 1.8}}, {"charge": 0, "net_spin_μB": 3, "structure_in_HSE06": "One Ag lies on a 4-fold site of Si, with 4 C at 2.14 Å.", "relaxation_energy_eV": {"HSE06": 0.2, "DD-r²SCAN": 0.21, "HISS": 0.23, "r²SCAN": 0.17}, "phonon_energy_meV": {"HSE06": 57, "DD-r²SCAN": 58, "HISS": 55, "r²SCAN": 60}, "Huang_Rhys_factor": {"HSE06": 2.8, "DD-r²SCAN": 2.8, "HISS": 3.4, "r²SCAN": 2.2}}], "electron_capture": {"reaction": "Ag_Si(+1) + e⁻ → Ag_Si(0)", "centre": "attractive", "energy_released_eV": {"HSE06": 1.84, "DD-r²SCAN": 2.1, "HISS": 2.24, "r²SCAN": 1.53}, "barrier_on_the_curves_eV": {"HSE06": "over 2.5", "DD-r²SCAN": "over 2.5", "HISS": "over 2.5"}, "Marcus's_barrier_eV": {"HSE06": "over 2.5", "DD-r²SCAN": "over 2.5", "HISS": "over 2.5", "r²SCAN": "over 2.5"}, "emitted_light_eV": {"HSE06": 1.63, "DD-r²SCAN": 1.9, "HISS": 2.01, "r²SCAN": 1.36}, "its_width_at_0_K_eV": {"HSE06": 0.31, "DD-r²SCAN": 0.31, "HISS": 0.32, "r²SCAN": 0.29}, "absorbed_light_that_frees_the_carrier_eV": {"HSE06": 2.03, "DD-r²SCAN": 2.3, "HISS": 2.46, "r²SCAN": 1.67}, "doubts_on_the_cross_section": "In HSE06 the capture releases over three times its relaxation energy, where one vibration gives far too little, and other routes usually take over. The coupling is that of one of several orbitals of nearly the same energy, so the carrier's own may differ. An attractive centre often captures much faster through its hydrogen-like states.", "direct_multiphonon_cross_section_at_300_K_cm²": {"HSE06": "under 1e-24", "DD-r²SCAN": "under 1e-24", "HISS": "under 1e-24", "r²SCAN": 1.4e-23}}, "hole_capture": {"reaction": "Ag_Si(0) + h⁺ → Ag_Si(+1)", "centre": "neutral", "energy_released_eV": {"HSE06": 0.39, "DD-r²SCAN": 0.5, "HISS": 0.51, "r²SCAN": 0.19}, "barrier_rests_on_an_extended_curve_in": "r²SCAN", "barrier_on_the_curves_eV": {"HSE06": 0.05, "r²SCAN": 0.0}, "Marcus's_barrier_eV": {"HSE06": 0.05, "DD-r²SCAN": 0.11, "HISS": 0.09, "r²SCAN": 0.0}, "emitted_light_eV": {"HSE06": 0.2, "DD-r²SCAN": 0.3, "HISS": 0.29}, "absorbed_light_that_frees_the_carrier_eV": {"HSE06": 0.59, "DD-r²SCAN": 0.71, "HISS": 0.74, "r²SCAN": 0.37}, "direct_multiphonon_cross_section_at_300_K_cm²": {"HSE06": 1.2e-15, "DD-r²SCAN": 4.5e-16, "HISS": 7e-16, "r²SCAN": 1.7e-15}, "its_range_among_the_hybrids_in_decades": 0.4, "in_HSE06": {"coupling_eV_per_u½Å": 0.03, "coupling_taken_at": "Ag_Si(+1)", "Sommerfeld_factor_at_300_K": 1.0, "coefficient_at_300_K_cm³_per_s": 1.1e-08, "cross_section_cm²": {"150 K": 1.5e-15, "450 K": 1.1e-15}, "its_activation_energy_near_300_K_eV": -0.01}}, "agreement_between_methods": {"the_level_lies": {"in the gap's lower half": "HSE06, DD-r²SCAN, HISS and r²SCAN"}, "the_lower_barrier_on_the_curves_is": {"the hole's": "HSE06, DD-r²SCAN, HISS and r²SCAN"}, "the_electron's_capture_is": {"inverted": "HSE06, DD-r²SCAN, HISS and r²SCAN"}, "the_hole's_capture_is": {"inverted": "HSE06, DD-r²SCAN, HISS and r²SCAN"}, "range_of_λ_among_the_hybrids_as_percent_of_its_mean": 12}, "atoms_in_HSE06": {"orbital_that_takes_the_carrier": "By Löwdin's projections at x = 0.5 and one k-point, which can make like atoms differ, it has 42% on C1 (mostly p) and 12% on Ag1 (mostly d), and 7% on the half of the atoms that is furthest from the defect.", "bonds_and_near_distances_that_change_most_Å_from_+1_to_0": ["Si4–C1 1.882 → 1.849", "C1–Si5 1.882 → 1.849", "C1–Si6 1.882 → 1.849", "Si1–C2 1.877 → 1.849", "Si2–C3 1.877 → 1.849", "Si3–C4 1.877 → 1.849"], "columns": "atom | place at x = 0, in Å from the defect's middle | move to x = 1, in Å | moments at x = 0 and 1, in μB | Bader charges likewise", "nearest_atoms": ["Ag1 | 0.00 0.00 0.00 | 0.01 0.01 0.01 | 0.34 0.54 | 0.43 0.39", "C1 | 1.23 1.23 1.23 | 0.02 0.02 0.02 | -0.04 0.34 | -2.09 -2.32", "C2 | 1.27 -1.21 -1.21 | -0.02 -0.01 -0.01 | 0.32 0.34 | -2.26 -2.32", "C3 | -1.21 -1.21 1.27 | -0.01 -0.01 -0.02 | 0.32 0.34 | -2.26 -2.32", "C4 | -1.21 1.27 -1.21 | -0.01 -0.02 -0.01 | 0.32 0.34 | -2.26 -2.32", "Si1 | 0.00 -2.19 -2.19 | 0.00 0.00 0.00 | 0.03 0.04 | 2.85 2.86", "Si2 | -2.19 -2.19 0.00 | 0.00 0.00 0.00 | 0.03 0.04 | 2.85 2.86", "Si3 | -2.19 0.00 -2.19 | 0.00 0.00 0.00 | 0.03 0.04 | 2.85 2.87"]}, "curves_in_HSE06": {"columns": "x | Q in u½Å | the cell's energy in eV above its own minimum, of Ag_Si(+1) | of Ag_Si(0). Brackets mark a point that the curve leaves out, as one charge's electrons are changing their state there or before it, and a dash one that wasn't obtained.", "points": ["-4.93 | -2.80 | 2.591 | 3.981", "-3.58 | -2.03 | 1.393 | 2.440", "-2.32 | -1.32 | 0.594 | 1.313", "-1.11 | -0.63 | 0.138 | 0.542", "0.00 | 0.00 | 0.000 | 0.124", "0.25 | 0.14 | 0.007 | 0.070", "0.50 | 0.28 | 0.029 | 0.031", "0.75 | 0.43 | 0.064 | 0.008", "1.00 | 0.57 | 0.115 | 0.000", "2.05 | 1.17 | 0.488 | 0.144", "3.15 | 1.79 | (0.918) | 0.608", "4.23 | 2.40 | – | 1.408", "5.36 | 3.04 | – | 2.608"]}, "host_crystal": {"primitive_cell_Å": ["2.1783 -2.1783 0.0000", "-2.1783 0.0000 -2.1783", "2.1783 2.1783 0.0000"], "supercell_matrix": [[-3, 0, 3], [-3, 0, -3], [-3, -6, -3]], "nearest_image_Å": 13.1, "means_over_directions_in_r²SCAN": {"optical_permittivity": 6.55, "static_permittivity": 9.86, "mean_longitudinal_optical_phonon_meV": 121}, "masses_of_one_band_and_valley_in_HSE06": {"electron": {"density_of_states": 0.32, "harmonic_mean": 0.28}, "hole": {"density_of_states": 1.7, "harmonic_mean": 0.46}}}, "notes_on_the_results": {"notes_with_values_in_HSE06_unless_they_name_another_method": ["In r²SCAN the curves leave out one or more points at or between the minima, from where the energy or slope breaks from their trend, so barriers beyond that are less sure."]}, "run_times": ["HSE06 relaxation and search for lower electronic states in our DFT code, 3 runs (216 atoms): 30 to 46 s each on one H100.", "HSE06 in our DFT code: both charges' relaxations, the points of both curves, and the searches for lower electronic states (216 atoms): 309 s on one H100.", "HSE06 relaxation of the perfect supercell, and band edges in the primitive cell, in our DFT code (216 atoms): 14 s on one H200.", "HSE06 electron–phonon couplings with the band edges in our DFT code (216 atoms): 178 s on one H100.", "DD-r²SCAN in our DFT code: both charges' relaxations, the points of both curves, and the searches for lower electronic states (216 atoms): 433 s on one H100.", "DD-r²SCAN relaxation of the perfect supercell, and band edges in the primitive cell, in our DFT code (216 atoms): 22 s on one H100.", "HISS in our DFT code: both charges' relaxations, the points of both curves, and the searches for lower electronic states (216 atoms): 327 s on one H100.", "HISS relaxation of the perfect supercell, and band edges in the primitive cell, in our DFT code (216 atoms): 27 s on one H200.", "r²SCAN in our DFT code: both charges' relaxations, the points of both curves, and the searches for lower electronic states (216 atoms): 1,474 s on 32 vCPUs (Intel Xeon 6975P-C).", "r²SCAN relaxation of the perfect supercell, and band edges in the primitive cell, in our DFT code (216 atoms): 41 s on 32 vCPUs (AMD EPYC 9755)."]}